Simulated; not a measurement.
{"formula": "Cr2C", "space_group": "Pnma", "property": "Bader charges", "method": {"name": "r²SCAN, with Bader's analysis of the density", "program": "our DFT code", "known_error": "In our tests on over 100 crystals, our DFT code's and VASP's mean charges of an element differed by 0.01 e in the median, and by about 0.3 e at most, in perchlorates, where our DFT code's match a calculation with all the electrons."}, "notes": ["A Bader charge is not an oxidation state: in a salt it's usually smaller, and in an alloy it also counts how the atoms share the space.", "Our own script averages the atoms' charges, and gives any maximum of the density on a bond between two like atoms of a non-metal or metalloid to those atoms.", "Electrons between the atoms, as in an electride, count as an atom's unless the density has a maximum there.", "The remaining notes are on the crystal's structure and ground state.", "r²SCAN puts the magnetic metals Cr, Fe and Co too low in energy beside many of their compounds, so one that has been made can seem unstable, most of all where that element is among its competing phases.", "r²SCAN can give a metal moments that are too large, or that the real one lacks, and can choose the wrong order."], "caution": "The crystal's structure or ground state is in some doubt; see the notes after the results.", "values": {"mean_charges_e": {"Cr": 0.8, "C": -1.61}, "mean_basin_volumes_Å3": {"Cr": 10.2, "C": 9.6}}, "structure": {"cell": {"a": 9.694, "b": 2.847, "c": 4.354}, "sites": [["Cr", "4c", 0.0478, 0.25, 0.2493], ["Cr", "4c", 0.2001, 0.25, 0.7725], ["C", "4c", 0.372, 0.25, 0.011]], "relaxed_in": "r²SCAN", "starting_structure": "a calculated one from the Open Quantum Materials Database"}, "ground_state": {"method": "r²SCAN", "program": "our DFT code", "energy_above_hull_meV_per_atom": 51, "magnetic_order": "antiferromagnetic"}, "notes_on_the_results": {"notes": ["The remaining notes are on the crystal's structure and ground state.", "Another structure of this formula, one built by analogy with a form of V₂C, in space group Pbcn, lies 46 meV per atom below the crystal.", "In its magnetic order, a distortion strains the crystal by up to 0.8%, which is averaged out in the structure that is given."]}, "run_times": {"this_property": ["Our DFT code, r²SCAN single point with Bader charges (24 atoms, 378 k-points, spin-polarised): 2.6 min on 16 vCPUs (AMD EPYC)."]}}